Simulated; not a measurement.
{"formula": "Ba3Rh", "space_group": "C2/m", "property": "one free layer's structure and bands, and the energy to peel it off the crystal", "method": {"name": "r²SCAN+rVV10", "program": "dft", "known_error": "In our tests its exfoliation energies lay within the wide scatter of measurements for three crystals and 35% under the one measurement for a fourth, and of gapless layers only graphene has been compared, whose work function it put 0.3 eV too low."}, "notes": ["Those differ slightly, which adds to the error of any difference between the runs, and can by itself fail a check.", "The layer's values leave out spin–orbit coupling.", "The layer was relaxed with about 14 Å of vacuum between its images, keeping its symmetry, and wasn't tested for distortions or unstable vibrations. Its cell is converged to about 0.3% by its stress, with any steps made between relaxations in fixed cells.", "The space group and the ground state are the bulk crystal's, as are the sizes of the errors in the later notes, though their warnings about the method hold for the layer too."], "caution": "Some of these results are doubtful; see the notes after them.", "values": {"exfoliation_energy_meV_per_Å2": 32.5, "exfoliation_energy_meV_per_atom": 212, "layer_band_gap_eV": 0.0, "layer_states_at_fermi_level_per_eV_per_atom": 0.72, "layer_work_function_eV": 2.43, "layer_magnetic_order": null, "layer_thickness_between_outermost_nuclei_Å": 3.32, "layer_strain_when_freed_percent": {"least": 0.0, "greatest": 0.2}, "layer_spacing_in_the_crystal_Å": 7.29, "shortest_contact_between_layers_Å": 4.65}, "structure": {"free_layer": {"layer_group_in_its_standard_setting": "c2/m11", "cell": {"a": 7.76, "b": 7.777, "gamma": 119.93}, "columns": ["element", "x", "y", "height_Å"], "atoms": [["Ba", 0.1507, 0.6507, -1.658], ["Ba", 0.5001, 0.3493, -1.658], ["Ba", 0.8491, 0.0, -1.656], ["Ba", 0.1509, 0.0, 1.656], ["Ba", 0.4999, 0.6507, 1.658], ["Ba", 0.8492, 0.3493, 1.658], ["Rh", 0.1666, 0.3333, 0.0], ["Rh", 0.8334, 0.6667, 0.0]], "relaxed_in": "r²SCAN+rVV10"}, "bulk_crystal": {"cell": {"a": 7.757, "b": 13.459, "c": 7.74, "beta": 109.66}, "sites": [["Ba", "4i", 0.2269, 0, 0.2337], ["Ba", "8j", 0.2496, 0.175, 0.7709], ["Rh", "4g", 0, 0.1669, 0]], "relaxed_in": "r²SCAN+rVV10", "starting_structure": "a guess, made by putting other elements into another crystal's structure, and relaxing or resizing it with learned potentials"}}, "ground_state": {"method": "r²SCAN+rVV10", "program": "dft", "energy_above_hull_meV_per_atom": 0, "magnetic_order": "ferromagnetic", "kind_of_order_is_decided_in_this_method": false}, "notes_on_the_results": {"notes": ["The crystal's moments died in the free layer, and its values are without them. But its runs passed through a lower state on the way, so it may well be magnetic, and no order is given.", "The shortest contact between the crystal's layers is Ba–Ba, which may be partly a chemical bond, unlike those in the van der Waals crystals of our tests.", "The remaining notes are on the crystal's structure and ground state.", "The magnetic order is undecided, since no order with opposed spins was tried. DFT often gives a metal weak moments that the real one lacks, so this one's may not be real."]}, "run_times": {"this_property": ["r²SCAN+rVV10 single point, 8 runs (8 atoms, 441 k-points, spin-polarised): 80 s to 2.5 min each on 16 vCPUs (AMD EPYC), summing to 15 min.", "r²SCAN+rVV10 single point, 4 runs (8 atoms, 49 k-points, cell with vacuum): from 19 s to 95 s (spin-polarised) on 16 vCPUs (AMD EPYC), summing to 4.7 min.", "r²SCAN+rVV10 relaxation in a fixed cell, 4 runs (8 atoms, 49 k-points, cell with vacuum): from 38 s (3 steps) to 65 s (4 steps) on 16 vCPUs (AMD EPYC), summing to 3.3 min.", "r²SCAN+rVV10 single point with band energies (8 atoms, 49 k-points, bands at 98 k-points, cell with vacuum): 37 s on 16 vCPUs (AMD EPYC).", "Together these used 6.3 vCPU-hours."]}}